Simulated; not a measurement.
{"formula": "La2AlSn8", "space_group": "P4/mmm", "property": "relaxed structure and formation energy", "method": {"name": "r²SCAN", "program": "dft", "known_error": "On alloys and other crystals with few anions or none in our tests, it missed measured formation enthalpies by 0.05 eV per atom and volumes by 1.5% on average. Its competing phases and elements may have used any of our builds. Put on one zero, their energies agreed within 0.13 meV per atom in nine of ten, but about one magnetic run in fifty ended in another state."}, "notes": ["The values with spin–orbit coupling rest on a further run, with no atom moved. All the others leave it out.", "The hull is built from a list of measured and predicted phases of these elements, in the same method. Most of those were relaxed by a learned potential and then loosely by DFT, which in a few left the potential's cell as it was.", "The states at the Fermi level are averaged over about 0.1 eV.", "A label such as Sn1 counts that element's sites, in the structure's order.", "The formation energy is relative to double hcp La, fcc Al and grey Sn.", "Our list of phases has no other structure of this formula, so none was compared.", "r²SCAN puts grey tin, the reference for Sn, about 0.1 eV per atom too far below white tin, the metal (against the real difference in Mehl et al., arXiv:2010.07168). So a metal's formation energy can be about 0.1 eV too high for each Sn atom, as our fit to measured intermetallics also finds, with a wide scatter. That changes its energy above the hull only where elemental Sn is a competing phase."], "structure": {"cell": {"a": 4.752, "c": 13.328}, "sites": [["La", "2g", 0, 0, 0.3241], ["Al", "1a", 0, 0, 0], ["Sn", "2e", 0, 0.5, 0.5], ["Sn", "2h", 0.5, 0.5, 0.3153], ["Sn", "4i", 0, 0.5, 0.1271]], "relaxed_in": "r²SCAN", "before_relaxation": {"source": "a calculated one from the Alexandria database", "space_group": "P4/mmm", "cell": {"a": 4.901, "c": 12.615}, "sites": [["La", "2g", 0, 0, 0.3178], ["Al", "1a", 0, 0, 0], ["Sn", "2e", 0, 0.5, 0.5], ["Sn", "2h", 0.5, 0.5, 0.3189], ["Sn", "4i", 0, 0.5, 0.1262]]}}, "values": {"formation_energy_eV_per_atom": -0.308, "energy_above_hull_meV_per_atom": 100, "cohesive_energy_eV_per_atom": 3.72, "band_gap_eV": 0.0, "states_at_fermi_level_per_eV_per_atom": 0.52, "unenhanced_sommerfeld_coefficient_mJ_per_K2_per_mol_of_atoms": 1.23, "density_g_per_cm3": 6.92, "volume_Å3_per_atom": 27.36, "magnetic_order": "none", "formation_energy_with_spin_orbit_eV_per_atom": -0.308, "band_gap_with_spin_orbit_eV": 0.0, "states_at_fermi_level_with_spin_orbit_per_eV_per_atom": 0.53, "dimensions_of_bonding": 3, "is_polar": false, "nearest_neighbours_Å": {"Al–Sn": 2.92, "La–Sn": 3.34}, "neighbours": {"La": "12 Sn (4 at 3.34, 4 at 3.36 and 4 at 3.54 Å) [cuboctahedron]", "Al": "8 Sn at 2.92 Å [cube]", "Sn1": "4 La at 3.34 Å and 8 Sn (4 at 3.36 and 4 at 3.42 Å) [cuboctahedron]", "Sn2": "4 La at 3.36 Å and 8 Sn (4 at 3.42 and 4 at 3.45 Å) [cuboctahedron]", "Sn3": "2 Al at 2.92 Å (109° apart), 7 Sn (4 at 3.36, 1 at 3.39 and 2 at 3.45 Å) and 2 La at 3.54 Å"}, "lowest_mixture_of_other_formulas": [{"formula": "La2Sn5", "space_group": "Cmmm", "share_of_atoms": 0.636, "formation_energy_eV_per_atom": -0.641, "structure_is_from": "the Materials Project"}, {"formula": "Sn", "share_of_atoms": 0.273}, {"formula": "Al", "share_of_atoms": 0.091}], "energy_above_that_mixture_meV_per_atom": 100}, "notes_on_the_results": {"notes": ["DFT reaches this structure both by itself and after a learned potential has taken the relaxation's first steps. No distortion of lower symmetry was looked for, except any that an order of spins or orbitals brings, so the crystal may be unstable against one.", "No moments survive from a start with parallel spins."]}, "run_times": {"relaxation_and_ground_state": ["The learned potential PET-MAD, first guess at the structure, which DFT may not use (11 atoms): 20 s on 4 vCPUs (AMD EPYC).", "r²SCAN single point, 5 runs (11 atoms): from 11 s (32 k-points, spin-polarised) to 23 s (128 k-points, spin-polarised, light settings) on 4 vCPUs (AMD EPYC), summing to 79 s.", "r²SCAN relaxation, 2 runs (11 atoms, 128 k-points): 12 s (8 steps) and 14 s (7 steps) on 16 vCPUs (AMD EPYC).", "r²SCAN relaxation (11 atoms, 64 k-points, 5 steps): 21 s on 4 vCPUs (Intel Xeon).", "r²SCAN single point with band energies (11 atoms, 144 k-points, bands at 102 k-points): 11 s on 16 vCPUs (AMD EPYC).", "r²SCAN single point with density of states (11 atoms, 72 k-points, 576-point k-mesh for the density of states): 20 s on 4 vCPUs (AMD EPYC).", "r²SCAN+SOC single point with density of states (11 atoms, 72 k-points, 576-point k-mesh for the density of states): 19 s on 16 vCPUs (AMD EPYC).", "Together these used 24 vCPU-minutes."]}}